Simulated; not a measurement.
{"series": "Exchange of hydroxide, oxide or water for C₂H₆O₂, to give Zr(IV) with 1 × ethylene glycol, at a net charge of q", "what_changes": "the net charge q, by protons", "about": "These values are gathered from the members' own records, and the series may have further members that aren't given here. A pair of members is compared in the methods that have both. The methods disagree on it if two put it in opposite orders, each by more than any stated margin, and it's otherwise too close to tell if one is within that margin. Signs are counted likewise. A percentage is null where the mean size is within the margin. Agreement between methods doesn't show that they're right.", "quantities": [{"quantity": "log₁₀ K of exchange, with 12 outer waters", "methods_and_checks": ["Single points in def2-TZVPD and SMD water, with any CCSD(T) in a local approximation (DLPNO) and near its basis limit, on B3LYP-D4's structures and vibrations of the lowest forms that a learned potential proposed, at 25 °C. Any CCSD(T) has ωB97M-V's outer waters. All methods share their arrangements, which scatter by about 6 kJ/mol a solute, so small differences between members may be chance. We found too few measured constants of this sort to check it. As a rough guide, this is the check of our binding constants. Against 553 binding constants that were measured, or follow from measured constants, ωB97M-V's values with 12 outer waters were 2.5 powers of ten off on average (50% of their mean size), with a mean error of +1.8."], "members": [{"member": "q = +2", "note": "[Zr(OH)₂(H₂O)₆]²⁺ + C₂H₆O₂ ⇌ [Zr(C₂H₅O₂)(OH)(H₂O)₅]²⁺ + 2 H₂O.", "ωB97M-V": 0.9, "PBE0-D3(BJ)": 4.6, "r²SCAN-D4": 2.4, "CCSD(T)": 1.7}, {"member": "q = 0", "note": "[Zr(OH)₄(H₂O)₂] + C₂H₆O₂ ⇌ [Zr(C₂H₅O₂)(OH)₃(H₂O)] + 2 H₂O.", "ωB97M-V": 1.4, "PBE0-D3(BJ)": 2.3, "r²SCAN-D4": 1.3, "CCSD(T)": 2.1}], "agreement": {"margin": 0.5, "all methods": {"on_each_member's_sign": {"agree": 2, "disagree": 0}, "on_each_pair's_order": {"agree": 0, "disagree": 0, "too_close_to_tell": 1}}, "PBE0-D3(BJ) against ωB97M-V": {"on_each_member's_sign": {"agree": 2, "disagree": 0}, "on_each_pair's_order": {"agree": 0, "disagree": 0, "too_close_to_tell": 1}, "mean_difference": 2.3, "mean_absolute_difference_as_percent_of_the_mean_size": 200.0, "mean_absolute_difference_in_changes_between_members_as_percent_of_their_mean_size": null}, "r²SCAN-D4 against ωB97M-V": {"on_each_member's_sign": {"agree": 2, "disagree": 0}, "on_each_pair's_order": {"agree": 0, "disagree": 0, "too_close_to_tell": 1}, "mean_difference": 0.7, "mean_absolute_difference_as_percent_of_the_mean_size": 69.6, "mean_absolute_difference_in_changes_between_members_as_percent_of_their_mean_size": null}, "CCSD(T) against ωB97M-V": {"on_each_member's_sign": {"agree": 2, "disagree": 0}, "on_each_pair's_order": {"agree": 0, "disagree": 0, "too_close_to_tell": 1}, "mean_difference": 0.75, "mean_absolute_difference_as_percent_of_the_mean_size": 65.2, "mean_absolute_difference_in_changes_between_members_as_percent_of_their_mean_size": null}}}, {"quantity": "log₁₀ K of exchange, with no outer waters", "methods_and_checks": ["Single points in def2-TZVPD and SMD water, with any CCSD(T) in a local approximation (DLPNO) and near its basis limit, on B3LYP-D4's structures and vibrations of the lowest forms that a learned potential proposed, at 25 °C. Each species' form was chosen by ωB97M-V, allowing for outer waters, and so needn't be its lowest without them, or in another method. We found too few measured constants of this sort to check it. As a rough guide, this is the check of our binding constants. Against 553 binding constants that were measured, or follow from measured constants, ωB97M-V's values with no outer waters were 9.3 powers of ten off on average (185% of their mean size), with a mean error of +9.3."], "members": [{"member": "q = +2", "note": "[Zr(OH)₂(H₂O)₆]²⁺ + C₂H₆O₂ ⇌ [Zr(C₂H₅O₂)(OH)(H₂O)₅]²⁺ + 2 H₂O.", "ωB97M-V": 1.3, "PBE0-D3(BJ)": 3.0, "r²SCAN-D4": 1.9, "LC-ωPBE-D3(BJ)": 2.3, "CCSD(T)": 2.1}, {"member": "q = 0", "note": "[Zr(OH)₄(H₂O)₂] + C₂H₆O₂ ⇌ [Zr(C₂H₅O₂)(OH)₃(H₂O)] + 2 H₂O.", "ωB97M-V": 1.1, "PBE0-D3(BJ)": 1.5, "r²SCAN-D4": 1.3, "LC-ωPBE-D3(BJ)": 1.8, "CCSD(T)": 1.8}], "agreement": {"margin": 0.5, "all methods": {"on_each_member's_sign": {"agree": 2, "disagree": 0}, "on_each_pair's_order": {"agree": 0, "disagree": 0, "too_close_to_tell": 1}}, "PBE0-D3(BJ) against ωB97M-V": {"on_each_member's_sign": {"agree": 2, "disagree": 0}, "on_each_pair's_order": {"agree": 0, "disagree": 0, "too_close_to_tell": 1}, "mean_difference": 1.05, "mean_absolute_difference_as_percent_of_the_mean_size": 87.5, "mean_absolute_difference_in_changes_between_members_as_percent_of_their_mean_size": null}, "r²SCAN-D4 against ωB97M-V": {"on_each_member's_sign": {"agree": 2, "disagree": 0}, "on_each_pair's_order": {"agree": 0, "disagree": 0, "too_close_to_tell": 1}, "mean_difference": 0.4, "mean_absolute_difference_as_percent_of_the_mean_size": 33.3, "mean_absolute_difference_in_changes_between_members_as_percent_of_their_mean_size": null}, "LC-ωPBE-D3(BJ) against ωB97M-V": {"on_each_member's_sign": {"agree": 2, "disagree": 0}, "on_each_pair's_order": {"agree": 0, "disagree": 0, "too_close_to_tell": 1}, "mean_difference": 0.85, "mean_absolute_difference_as_percent_of_the_mean_size": 70.8, "mean_absolute_difference_in_changes_between_members_as_percent_of_their_mean_size": null}, "CCSD(T) against ωB97M-V": {"on_each_member's_sign": {"agree": 2, "disagree": 0}, "on_each_pair's_order": {"agree": 0, "disagree": 0, "too_close_to_tell": 1}, "mean_difference": 0.75, "mean_absolute_difference_as_percent_of_the_mean_size": 62.5, "mean_absolute_difference_in_changes_between_members_as_percent_of_their_mean_size": null}}}, {"quantity": "the product's shortest bond from the centre to that ligand, in Å", "methods_and_checks": ["B3LYP-D4 in C-PCM water, with no outer waters. Each species' form was chosen by ωB97M-V, allowing for outer waters, and so needn't be its lowest without them, or in another method."], "members": [{"member": "q = +2", "note": "In [Zr(C₂H₅O₂)(OH)(H₂O)₅]²⁺.", "B3LYP-D4": 1.934}, {"member": "q = 0", "note": "In [Zr(C₂H₅O₂)(OH)₃(H₂O)].", "B3LYP-D4": 2.041}]}]}